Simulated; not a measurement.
{"formula": "MnVWO6", "space_group": "P-1", "property": "band gap", "method": {"name": "HSE06, without phonons or spin–orbit coupling, but for the values that name the coupling", "program": "dft", "known_error": "In our tests on 44 magnetic insulators of 3d metals, HSE06 missed the measured gap, mostly an edge of absorption, by 0.7 eV on average, and was usually too wide."}, "notes": ["Whether the gap is direct is judged in the zone of the magnetic cell, which is twice as large as the crystal's primitive cell and folds its bands.", "Excitations within a partly filled d shell can absorb light far below this gap.", "That is with the moments along c, and is only an estimate, since a magnet's band edges may be other states in the two methods.", "The remaining notes are on the crystal's structure and ground state.", "r²SCAN+U can choose the wrong magnetic order, or give one to a crystal that really has none.", "With a U, an order of the d orbitals can distort a crystal far more than it really does."], "structure": {"cell": {"a": 4.98, "b": 5.038, "c": 9.235, "alpha": 90.3, "beta": 90.58, "gamma": 119.05}, "sites": [["Mn", "1a", 0, 0, 0], ["Mn", "1b", 0, 0, 0.5], ["V", "2i", 0.3302, 0.6701, 0.2309], ["W", "2i", 0.3432, 0.6807, 0.7356], ["O", "2i", 0.0027, 0.3516, 0.3613], ["O", "2i", 0.0076, 0.6412, 0.1377], ["O", "2i", 0.3479, 0.9972, 0.8639], ["O", "2i", 0.355, 0.3594, 0.6387], ["O", "2i", 0.3608, 0.0007, 0.3667], ["O", "2i", 0.3688, 0.3503, 0.1339]], "relaxed_in": "r²SCAN+U (U = 1.7 eV on Mn, 1 eV on V and 3 eV on W)", "starting_structure": "a calculated one from the Alexandria database"}, "values": {"band_gap_eV": 2.64, "gap_type": "indirect", "least_direct_gap_eV": 2.72, "band_gap_with_spin_orbit_eV": 2.64, "sizes_of_the_largest_moments_within_atomic_spheres_μB": {"Mn": 4.28, "V": 0.77}}, "ground_state": {"method": "r²SCAN+U", "program": "dft", "energy_above_hull_meV_per_atom": 65, "band_gap_eV": 1.31, "band_gap_with_spin_orbit_eV": 1.3, "magnetic_order": "antiferromagnetic"}, "notes_on_the_results": {"notes": ["Spin–orbit coupling doesn't change the gap in r²SCAN+U on this structure, and so is taken not to change HSE06's.", "The remaining notes are on the crystal's structure and ground state.", "The crystal's relaxation began in space group P-31c with 18 atoms in the primitive cell, and didn't keep that symmetry."]}, "run_times": {"this_property": ["HSE06 single point with band energies (36 atoms, 20 k-points, bands at 7 k-points, spin-polarised): 2.6 min on 16 vCPUs (AMD EPYC)."]}}